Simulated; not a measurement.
{"formula": "Y3Pt2Sn3", "space_group": "P-62m", "property": "electric field gradients and quadrupole couplings", "method": {"name": "r²SCAN", "program": "dft", "known_error": "These runs use's own PAW data, which differ from the ground state's."}, "notes": ["The gradients are for atoms at rest. Vzz is the tensor's principal value of largest size.", "Spin–orbit coupling is left out, which can move the gradients at and beside Pt and Sn. In our tests it moved some heavy elements' by next to nothing, and Bi's in Bi₂Se₃ by over half.", "We haven't compared a gradient at Pt with measurement, so the known error doesn't cover it."], "caution": "Some of these results are doubtful; see the notes after them.", "structure": {"cell": {"a": 7.6, "c": 3.754}, "sites": [["Y", "3f", 0.4037, 0, 0], ["Pt", "2d", "1/3", "2/3", 0.5], ["Sn", "3g", 0.7508, 0, 0.5]], "relaxed_in": "r²SCAN", "starting_structure": "a calculated one from the Alexandria database"}, "values": {"sites": {"Y": {"Vzz_1e21_V_per_m2": 6.33, "asymmetry": 0.52}, "Pt": {"Vzz_1e21_V_per_m2": 22.8, "asymmetry": 0.0, "Vzz_axis": "along c"}, "Sn": {"Vzz_1e21_V_per_m2": -9.96, "asymmetry": 0.49}}}, "ground_state": {"method": "r²SCAN", "program": "dft", "energy_above_hull_meV_per_atom": 67, "magnetic_order": "none"}, "notes_on_the_results": {"notes": ["By Löwdin's projections in the DFT code, Pt's d orbitals hold 9.05 electrons, and dxy + dx²−y² − (dxz + dyz)/2 − dz² is −0.03, with z along the axis of Vzz. These counts move charge from anions to cations, so they compare only between sites with like neighbours, and to about 0.03 electron. A positive imbalance makes Vzz more positive, but uneven p orbitals, which aren't counted, often outweigh it.", "The gradient at Pt is what is left of large parts that cancel.", "At Y and Sn, a coarser mesh of k-points may change the gradient by up to a quarter, or by 0.04 × 10²¹ V/m² where it is small."]}, "run_times": {"this_property": ["r²SCAN single point with electric field gradients (8 atoms, 2,662 k-points): 94 s on 4 vCPUs (Intel Xeon).", "r²SCAN single point with electric field gradients on a coarser k-mesh as a check (8 atoms, 1,377 k-points): 60 s on 4 vCPUs (Intel Xeon).", "r²SCAN single point (8 atoms, 637 k-points): 24 s on 4 vCPUs (AMD EPYC).", "Together these used 12 vCPU-minutes."]}}